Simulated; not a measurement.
{"reaction": "[Cr(OH)₃(H₂O)₃] + H⁺ + e⁻ ⇌ [Cr(OH)₂(H₂O)₂] + 2 H₂O", "what": "Reduction of Cr(III) with only water's ligands, at a net charge of 0, to Cr(II), with a proton for each electron", "about": "An equilibrium in water at 25 °C and infinite dilution, of the sort that decides what wet etches, cleans and polishes dissolve and keep in solution. A complex here has one central atom, and is given in its lowest form found, with whatever number of bound waters that has. Ions and ligands are crossed to fill series, so many of these species would really precipitate, polymerise or react further, or form too slowly to be seen, and none of that is considered.", "series": ["Reduction of M(III) with only water's ligands, at a net charge of 0, to M(II), with a proton for each electron", "Reduction of Cr(III) with only water's ligands, at a net charge of q, to Cr(II), with a proton for each electron"], "method": {"solvent": "There are two models of the water, both inside a continuum. The fuller one gives each solute 12 explicit outer waters, beyond any that are bound to its centre. The other has no outer waters. The continuum has no hydrogen bonds, and hydrates small or highly charged ions too weakly, so without outer waters a reaction that neutralises charge is often too favourable by many powers of ten.", "structures": "The learned potential OrbMol-v2, with a cheap continuum and corrections from DFT, searched the number of bound waters, the donors, the protons' places, the shape and the conformation. The lowest forms were then relaxed in B3LYP-D4 by PySCF, in C-PCM water with SMD's radii, with def2-SVP on H to F, def2-TZVP on heavier atoms (less the main groups' f functions), and diffuse functions on N, chalcogens and halogens. They were ranked by their free energy in ωB97M-V, the main method, less 8 kJ/mol for each bound water, which is our estimate of its gain from outer waters. The lowest was given outer waters, as were any close second and any likely form with one or two more bound waters, which may last only among outer ones. The lowest of those was then taken, by that method and the potential's vibrations, or by DFT's own where those were in doubt. It's used in every method. The model with no outer waters uses the form from which that cluster was begun, which needn't be its own lowest. Except under its clusters, a species is described below as it is with no outer waters.", "outer_waters": "The learned potential searched about 250 arrangements of the outer waters on that form, and B3LYP-D4 relaxed the whole of the likeliest cluster in which the solute keeps its protons and ligands. Its vibrations are from one-sided differences of DFT's forces, less the potential's estimate of their anharmonic error. A solute X has the chemical potential of X(H₂O)₁₂, less that of (H₂O)₁₂ at a twelfth of the liquid's concentration. One minimum so stands for the liquid's many arrangements. Bound waters may come off as it relaxes, which leaves more than 12 outer ones, and those further ones are subtracted at water's own chemical potential. The solute's conformation isn't searched again among the waters, so it may keep an inner hydrogen bond that they would really open. A free ligand, or an ion with only water's ligands, usually has the mean of two or three independent searches. Any CCSD(T) value with outer waters is ωB97M-V's, plus what CCSD(T) changes in the reaction without them, in which each proton is for this counted as H₃O⁺ less H₂O. There is none if a species has another form among the waters.", "free_energies": "All methods share the terms for nuclear motion: a rigid rotor with B3LYP-D4's unscaled harmonic vibrations, from differences of its forces, with Grimme's free-rotor entropy for modes under about 100 cm⁻¹. Small imaginary wavenumbers, which waters' nearly free turns often give, count as real. The terms include the spin's multiplicity and the symmetry number, which for a complex and its clusters is that of its donors on the nearest ideal polyhedron, halved if it's chiral and its ligand isn't. A linear complex has the whole molecule's, if that is larger. Other forms, conformers and orbital degeneracy aren't counted. Solutes are at 1 mol/L, and water is the pure liquid.", "stand_ins": "So it searched again, with a closed-shell element standing in for the centre, for the outer waters of [Cr(OH)₂(H₂O)₃]. DFT relaxed both results with the real element, and the second was taken if it was clearly lower or a new form.", "energies": "Final energies are single points by PySCF, in the def2-TZVPD basis with density fitting, in SMD's continuum of water at 25 °C, with SMD18's radii for Br and I and at least 2 Å for each metal. Elements past Kr have def2's scalar-relativistic core potentials, and there is no other relativity, no spin–orbit coupling and no counterpoise correction. The second continuum is C-PCM, with 1.2 times the van der Waals radii (1.32 Å for H, and at least 2.4 Å for metals) and no surface tensions. The values in a vacuum are on the same structures. There most ions with two or more negative charges don't bind their last electrons, which only the basis holds in. Open shells are unrestricted. Several fillings of the centre's open shell were tried where its levels lie close.", "water": "With outer waters, a water molecule's chemical potential is the step from (H₂O)₁₂ to (H₂O)₁₃, by the means of about 16 searches of each. Without them, it's that of one molecule in the continuum, at 55.34 mol/L.", "electrons": "The electron is at the standard hydrogen electrode, with H₂ gas at 1 bar calculated in the same method.", "properties": "Charges, spins and Wiberg's bond orders are of ωB97M-V's orbitals in SMD, in intrinsic atomic orbitals that are built on the free atoms' Hartree–Fock orbitals. The frontier levels are that calculation's too, where the lowest empty one is often a diffuse state, and the dipole is about the centre of mass.", "tests": "Of 464 species that were searched again with twice the starts, 13 came out over 14 kJ/mol lower with outer waters, which is 2.5 powers of ten in a constant, and 13 as much higher. The largest fall was 25 kJ/mol. Of 925 searches of outer waters on ions that had several, 1 ended over 25 kJ/mol above their middle one, or the lower of two. Such a stray is left out, but wouldn't be noticed in a complex with a ligand, which nearly always has only one. In 189 reactions with no outer waters, ωB97M-V/def2-QZVPPD was 2.9 kJ/mol from the main method on average (4.2% of their free energies' mean size). In 189 reactions with no outer waters, ωB97M-V by Psi4 was 0.9 kJ/mol from the main method on average (1.3% of their free energies' mean size).", "runs": "The runs below include those on rival forms, whose warnings needn't apply to the forms that are used."}, "results": [{"model": "with 12 outer waters", "equation": "[Cr(OH)₃(H₂O)₃] + H⁺ + e⁻ ⇌ [Cr(OH)₂(H₂O)₂] + 2 H₂O", "known_error": "Against 76 potentials that were measured, or follow from measured constants, ωB97M-V's values with 12 outer waters were 0.20 V off on average (34% of their mean size), with a mean error of +0.12. The other methods' average misses were: PBE0-D3(BJ) 0.19, r²SCAN-D4 0.31, CCSD(T) 0.08 (on 12). Between like-charged cases that differ only in the ion or the ligand, the 104 changes were off by 35% of their measured mean size, and 96% of the 83 of 0.2 V or more had the right sign. Within one oxidation state, the 46 changes were off by 14% of their measured mean size, and 100% of the 35 of 0.2 V or more had the right sign. The check of ωB97M-V, whose marks were 0.3 V, 50% and 85%, was passed. For the 4 with this case's charges, the mean error was +0.08. For the 4 with this ion, the mean error was −0.08. For the 47 with only water's ligands, the mean error was +0.14, with a standard deviation of 0.27.", "scatter": "Independent searches of one solute's outer waters scatter by about 6 kJ/mol, which here is a standard deviation of about 0.05 in the value.", "standard potential against the hydrogen electrode, in V": {"ωB97M-V": -0.45, "PBE0-D3(BJ)": -0.42, "r²SCAN-D4": -0.95}, "agreement": "The 3 methods agree in sign, and span 0.53, or 118% of ωB97M-V's value. They share the structures and the model of the water, whose errors aren't in that spread."}, {"model": "with no outer waters", "equation": "[Cr(OH)₃(H₂O)₃] + H⁺ + e⁻ ⇌ [Cr(OH)₂(H₂O)₃] + H₂O", "known_error": "Against 76 potentials that were measured, or follow from measured constants, ωB97M-V's values with no outer waters were 0.47 V off on average (83% of their mean size), with a mean error of +0.43. The other methods' average misses were: PBE0-D3(BJ) 0.36, r²SCAN-D4 0.27, LC-ωPBE-D3(BJ) 0.44, CCSD(T) 0.29 (on 12). Between like-charged cases that differ only in the ion or the ligand, the 104 changes were off by 29% of their measured mean size, and 99% of the 83 of 0.2 V or more had the right sign. Within one oxidation state, the 46 changes were off by 18% of their measured mean size, and 100% of the 35 of 0.2 V or more had the right sign. The check of ωB97M-V, whose marks were 0.3 V, 50% and 85%, was missed. For the 4 with this case's charges, the mean error was +0.25. For the 4 with this ion, the mean error was +0.47. For the 47 with only water's ligands, the mean error was +0.43, with a standard deviation of 0.37.", "standard potential against the hydrogen electrode, in V": {"ωB97M-V": -0.32, "PBE0-D3(BJ)": -0.31, "r²SCAN-D4": -0.86, "LC-ωPBE-D3(BJ)": -0.2}, "agreement": "The 4 methods agree in sign, and span 0.66, or 206% of ωB97M-V's value. They share the structures and the model of the water, whose errors aren't in that spread.", "in_another_continuum": {"ωB97M-V in C-PCM": -0.31}}], "change_per_unit_of_pH_V": -0.059, "free_energy's_parts_kJ_per_mol, with H₂ as the reductant": {"ωB97M-V energy in a vacuum": 58.6, "ωB97M-V SMD solvation": -11.8, "B3LYP-D4 nuclear motion, with spin and symmetry": -16.1, "total with no outer waters": 30.7, "ωB97M-V change to the model with outer waters": 12.7, "total with 12 outer waters": 43.4}, "species": [{"species": "[Cr(OH)₃(H₂O)₃]", "spin": "quartet", "spins_tried": ["quartet"], "ωB97M-V_⟨S²⟩": 3.771, "coordination_number": 6, "shape": "octahedral", "opposite_each_other": ["H₂O and OH", "H₂O and OH", "H₂O and OH"], "bonds_to_the_centre": [{"donor": "OH", "B3LYP-D4_lengths_Å": [1.907, 1.907, 1.907], "ωB97M-V_bond_orders": [0.58, 0.58, 0.58]}, {"donor": "H₂O", "B3LYP-D4_lengths_Å": [2.141, 2.144, 2.147], "ωB97M-V_bond_orders": [0.22, 0.22, 0.22]}], "ωB97M-V_charges_e": {"Cr": 1.5, "OH, on average": -0.63, "H₂O, on average": 0.13}, "ωB97M-V_spin_on_the_centre": 2.89, "most_positive_proton": {"on": "O", "ωB97M-V_charge_e": 0.433, "B3LYP-D4_bond_length_Å": 0.972}, "ωB97M-V_levels_eV": {"highest filled": -9.381, "lowest empty": 0.601}, "ωB97M-V_dipole_D": 8.98, "ωB97M-V_SMD_solvation_energy_kJ_per_mol": -182.4, "B3LYP-D4_zero_point_energy_kJ_per_mol": 294.0, "symmetry_number": 3, "searched": {"relaxations by the learned potential": 264, "constitutions ranked by DFT": 7, "forms that DFT began to relax": 7}, "B3LYP-D4_harmonic_wavenumbers_cm⁻¹": "59i 77 110 132 141 149 155 162 164 183 192 204 228 232 235 300 302 329 450 464 466 519 524 559 592 608 613 714 718 735 1578 1581 1582 3741 3742 3746 3802 3804 3805 3814 3816 3819", "B3LYP-D4_atoms_Å": "Cr 0.000 0.000 0.000; O 1.364 1.306 0.267; O -1.756 -1.223 -0.079; O 0.068 -0.629 2.048; O 1.156 -1.474 -0.359; O -1.362 1.504 0.700; O -0.370 0.433 -1.820; H 2.232 0.985 -0.017; H -2.090 -1.337 -0.984; H -1.629 -2.124 0.263; H 0.378 0.058 2.662; H 0.670 -1.380 2.181; H 1.285 -1.601 -1.310; H -0.911 2.299 1.030; H -1.959 1.229 1.415; H 0.276 1.060 -2.174", "its_clusters_with_outer_waters": [{"hydrogen_bonds_given_to_the_outer_waters": 8, "hydrogen_bonds_taken_from_them": 7, "ωB97M-V_charge_on_them_e": -0.14, "B3LYP-D4_bonds_to_the_centre_Å": {"OH": [1.949, 1.951, 1.951], "H₂O": [2.055, 2.063, 2.115]}, "ωB97M-V_chemical_potential_less_that_with_no_outer_waters_kJ_per_mol": -49.2}, {"hydrogen_bonds_given_to_the_outer_waters": 7, "hydrogen_bonds_taken_from_them": 6, "ωB97M-V_charge_on_them_e": -0.08, "B3LYP-D4_bonds_to_the_centre_Å": {"OH": [1.941, 1.955, 1.957], "H₂O": [2.061, 2.079, 2.082]}, "ωB97M-V_chemical_potential_less_that_with_no_outer_waters_kJ_per_mol": -49.2}, {"hydrogen_bonds_given_to_the_outer_waters": 9, "hydrogen_bonds_taken_from_them": 7, "ωB97M-V_charge_on_them_e": -0.14, "B3LYP-D4_bonds_to_the_centre_Å": {"OH": [1.939, 1.954, 1.955], "H₂O": [2.058, 2.078, 2.112]}, "ωB97M-V_chemical_potential_less_that_with_no_outer_waters_kJ_per_mol": -42.9}], "the_first_cluster's_B3LYP-D4_atoms_Å": "Cr 0.000 0.000 0.000; O 1.270 1.395 0.496; O -1.445 -1.421 -0.386; O -0.015 -0.784 1.964; O 1.427 -1.255 -0.440; O -1.453 1.267 0.709; O -0.155 0.622 -1.841; H 2.181 1.127 0.277; H -2.314 -1.094 -0.735; H -1.179 -2.164 -0.986; H 0.414 -0.140 2.586; H 0.511 -1.632 1.997; H 1.352 -1.621 -1.332; H -1.627 2.100 0.191; H -2.346 0.902 0.961; H 0.463 1.350 -2.004; O 3.758 -0.002 -0.276; H 4.202 -0.326 0.521; H 2.927 -0.557 -0.354; O -1.866 3.490 -0.759; H -2.130 2.980 -1.555; H -0.895 3.654 -0.862; O -0.691 -3.377 -2.105; H -1.439 -3.727 -2.614; H -0.240 -2.720 -2.703; O 1.448 -2.993 1.546; H 0.847 -3.705 1.229; H 1.572 -2.433 0.726; O 0.867 3.658 -0.823; H 1.251 4.386 -0.311; H 1.048 2.826 -0.288; O -2.482 1.503 -2.630; H -2.498 1.569 -3.596; H -1.568 1.143 -2.384; O 1.143 1.346 3.138; H 2.028 1.225 3.510; H 1.282 1.491 2.153; O -3.856 0.261 1.355; H -4.023 -0.086 0.453; H -3.504 -0.499 1.876; O -3.798 -0.460 -1.332; H -4.317 -1.040 -1.909; H -3.441 0.267 -1.908; O 0.496 -1.377 -3.461; H 0.225 -0.577 -2.916; H 0.177 -1.210 -4.359; O -0.276 -4.802 0.278; H -0.353 -4.347 -0.589; H 0.129 -5.659 0.075; O -2.527 -1.618 2.871; H -1.632 -1.344 2.562; H -2.616 -2.540 2.586"}, {"species": "[Cr(OH)₂(H₂O)₃]", "spin": "quintet", "spins_tried": ["quintet"], "ωB97M-V_⟨S²⟩": 6.008, "coordination_number": 5, "shape": "square pyramidal", "opposite_each_other": ["H₂O and H₂O", "OH and OH"], "bonds_to_the_centre": [{"donor": "OH", "B3LYP-D4_lengths_Å": [1.985, 1.988], "ωB97M-V_bond_orders": [0.41, 0.41]}, {"donor": "H₂O", "B3LYP-D4_lengths_Å": [2.113, 2.12, 2.486], "ωB97M-V_bond_orders": [0.24, 0.23, 0.09]}], "ωB97M-V_charges_e": {"Cr": 1.2, "OH, on average": -0.75, "H₂O, on average": 0.1}, "ωB97M-V_spin_on_the_centre": 3.88, "most_positive_proton": {"on": "O", "ωB97M-V_charge_e": 0.432, "B3LYP-D4_bond_length_Å": 0.971}, "ωB97M-V_levels_eV": {"highest filled": -7.693, "lowest empty": 0.437}, "ωB97M-V_dipole_D": 4.07, "ωB97M-V_SMD_solvation_energy_kJ_per_mol": -163.4, "B3LYP-D4_zero_point_energy_kJ_per_mol": 251.2, "symmetry_number": 2, "searched": {"relaxations by the learned potential": 396, "constitutions ranked by DFT": 10, "forms that DFT began to relax": 13}, "other_forms": [{"form": "[Cr(OH)₂(H₂O)₂]", "spin": "quintet", "shape": "square planar", "donors": {"OH": 2, "H₂O": 2}, "free_energy_above_it_with_no_outer_waters_kJ_per_mol": {"ωB97M-V": -6.1, "PBE0-D3(BJ)": -12.7, "r²SCAN-D4": -12.8, "LC-ωPBE-D3(BJ)": -11.9}}], "B3LYP-D4_harmonic_wavenumbers_cm⁻¹": "44i 62 70 78 84 129 146 148 155 165 172 173 192 262 296 323 352 364 386 445 477 554 577 594 656 1570 1572 1572 3749 3750 3763 3808 3813 3826 3827 3842", "B3LYP-D4_atoms_Å": "Cr 0.000 0.000 0.000; O -1.818 -0.796 0.120; O 0.610 -1.270 2.048; O 1.822 0.756 -0.223; O 0.631 -1.590 -1.252; O -0.640 1.720 1.047; H -2.465 -0.429 -0.498; H -0.143 -1.384 2.648; H 1.274 -0.801 2.579; H 1.967 1.618 0.189; H 1.581 -1.794 -1.255; H 0.175 -2.439 -1.135; H -0.207 2.564 0.838; H -1.594 1.899 1.046", "forms_compared_with_outer_waters": {"about": "Each is from its own search, and as DFT left it. Their free energies are by ωB97M-V and the learned potential's vibrations, and are unsure by about 10 kJ/mol. ", "forms": [{"form": "[Cr(OH)₂(H₂O)₂]", "spin": "quintet", "shape": "square planar", "donors": {"OH": 2, "H₂O": 2}, "free_energy_kJ_per_mol": 0}, {"form": "[Cr(OH)₂(H₂O)₃]", "spin": "quintet", "shape": "square pyramidal", "donors": {"OH": 2, "H₂O": 3}, "free_energy_kJ_per_mol": 5}]}, "its_clusters_with_outer_waters": [{"its_form_in_this_cluster": {"form": "[Cr(OH)₂(H₂O)₂]", "spin": "quintet", "shape": "square planar", "donors": {"OH": 2, "H₂O": 2}}, "hydrogen_bonds_given_to_the_outer_waters": 5, "hydrogen_bonds_taken_from_them": 5, "ωB97M-V_charge_on_them_e": -0.15, "B3LYP-D4_bonds_to_the_centre_Å": {"OH": [2.021, 2.031], "H₂O": [2.11, 2.134]}, "ωB97M-V_chemical_potential_less_that_with_no_outer_waters_kJ_per_mol": -43.5}, {"hydrogen_bonds_given_to_the_outer_waters": 8, "hydrogen_bonds_taken_from_them": 6, "ωB97M-V_charge_on_them_e": -0.14, "B3LYP-D4_bonds_to_the_centre_Å": {"OH": [2.021, 2.027], "H₂O": [2.095, 2.111, 2.469]}, "ωB97M-V_chemical_potential_less_that_with_no_outer_waters_kJ_per_mol": -43.4}], "the_first_cluster's_B3LYP-D4_atoms_Å": "Cr 0.000 0.000 0.000; O -1.387 -1.221 0.820; O 1.214 -0.325 1.725; O 1.428 1.207 -0.793; O 1.113 -2.111 -1.268; O -1.245 2.195 0.885; H -1.952 -1.676 0.180; H 0.872 -1.105 2.227; H 2.160 -0.545 1.517; H 1.743 1.898 -0.184; H 1.926 -1.631 -1.527; H 1.405 -2.681 -0.523; H -1.032 2.987 0.340; H -2.223 2.137 0.955; O -1.175 0.242 -1.736; H -0.896 1.037 -2.245; H -2.156 0.317 -1.592; O 3.328 -0.368 -1.495; H 2.627 0.341 -1.263; H 3.932 0.021 -2.142; O -0.203 4.328 -0.566; H 0.618 4.164 -0.053; H -0.074 3.820 -1.398; O -3.822 0.362 -1.267; H -4.319 0.880 -1.918; H -3.951 0.830 -0.406; O 0.484 2.057 2.933; H 0.890 1.209 2.644; H -0.236 2.177 2.259; O 0.158 2.480 -2.629; H 0.771 2.000 -1.966; H 0.657 2.570 -3.455; O -3.916 1.572 1.181; H -3.668 0.880 1.862; H -4.644 2.088 1.556; O 3.678 -1.175 1.037; H 3.739 -0.869 0.094; H 4.488 -0.881 1.479; O -2.971 -0.340 2.765; H -2.382 0.060 3.445; H -2.358 -0.679 2.046; O 2.101 -3.535 0.979; H 1.374 -3.319 1.603; H 2.752 -2.814 1.104; O -1.331 0.884 4.685; H -0.860 0.247 5.243; H -0.627 1.321 4.147; O 1.965 3.485 1.022; H 1.560 3.087 1.827; H 2.727 3.996 1.332; O -0.031 -2.608 2.512; H -0.684 -2.180 1.860; H -0.515 -2.784 3.331"}], "run_times": ["a search by a learned potential (OrbMol-v2, with a cheap continuum), with single points by B3LYP-D4 in C-PCM water in PySCF, 4 runs (3 to 17 atoms): 18 to 224 s each on 8 vCPUs (AMD EPYC).", "relaxation of the likeliest forms by B3LYP-D4 in C-PCM water, in PySCF, 5 runs (13 to 17 atoms): 128 to 764 s each on 8 vCPUs (AMD EPYC, Intel Xeon).", "a search by a learned potential (OrbMol-v2, with a cheap continuum), with single points and forces by B3LYP-D4 in C-PCM water in PySCF, 2 runs (16 to 17 atoms): 150 to 223 s each on 8 vCPUs (AMD EPYC, Intel Xeon).", "relaxation of the likeliest forms by B3LYP-D4 in C-PCM water, in PySCF (3 atoms): 17 s on 4 vCPUs (AMD EPYC).", "vibrations by B3LYP-D4 in C-PCM water, in PySCF, 3 runs (2 to 11 atoms): 5 to 272 s each on 4 vCPUs (AMD EPYC).", "def2-TZVPD single points in PySCF, in four functionals in SMD water, and in ωB97M-V also in C-PCM and a vacuum, 9 runs (2 to 16 atoms): 5 to 474 s each on 4 vCPUs (AMD EPYC).", "vibrations by B3LYP-D4 in C-PCM water, in PySCF, 2 runs (14 to 16 atoms): 177 to 231 s each on 16 vCPUs (AMD EPYC, Intel Xeon).", "a search of outer waters by a learned potential (OrbMol-v2, with a cheap continuum), 9 runs (47 to 53 atoms): 713 to 1,462 s each on 32 vCPUs (AMD EPYC, Intel Xeon).", "relaxation with outer waters by B3LYP-D4 in C-PCM water, in PySCF, 15 runs (47 to 53 atoms): 615 to 1,325 s each on 16 vCPUs (AMD EPYC, Intel Xeon).", "vibrations with outer waters by B3LYP-D4 in C-PCM water, in PySCF, 15 runs (52 to 53 atoms): 1,371 to 3,498 s each on 32 vCPUs (AMD EPYC, Intel Xeon).", "def2-TZVPD single points in PySCF, in three functionals in SMD water, 9 runs (47 to 53 atoms): 804 to 1,694 s each on 16 vCPUs (AMD EPYC, Intel Xeon).", "a search for forms with more bound waters by a learned potential (OrbMol-v2, with a cheap continuum), with single points by B3LYP-D4 in C-PCM water in PySCF (17 atoms): 55 s on 8 vCPUs (AMD EPYC).", "a search of outer waters by a learned potential (OrbMol-v2, with a cheap continuum), with a closed-shell stand-in for the centre, 6 runs (47 to 53 atoms): 514 to 1,464 s each on 32 vCPUs (AMD EPYC, Intel Xeon).", "relaxation by B3LYP-D4 in C-PCM water, in PySCF (2 atoms): 17 s on 4 vCPUs (AMD EPYC)."]}